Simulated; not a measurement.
{"title": "The resistivity that dilute Sb adds to MoSi2", "method": "Plane-wave PAW DFT in our DFT code, at 570 eV with a Fermi–Dirac smearing of 0.1 eV. In a small cell of 81 sites, r²SCAN relaxed each defect from one or more shaken starts with no symmetry, and the lowest end was searched for lower electronic and magnetic states in each functional but LAK, which is run without spin, and only where r²SCAN finds no moment. A moment that gains under 0.01 eV is dropped. That form, and up to two within 0.2 eV of it, were then relaxed with their symmetry held in a large cell of 225 sites at the crystal's own lattice, which chose between them. The resistivity is that of a lone defect in the infinite metal, to all orders in the large cell's self-consistent potential (on 4×4×4 k-points), and is averaged over its equivalent sites and orientations. One at.% is one defect for each 100 of the crystal's atoms. PBEsol, RPBE and LAK take the same structure, scaled to their own volume of the crystal. It's the cold, dilute limit, with no phonons, clusters or Kondo effect, and with no spin–orbit coupling unless that is named.", "our tests": "In our r²SCAN tests on about ten symmetric defects in six good metals, a denser mesh or a smearing of 0.04 eV changed the resistivity by at most 2%, and a cell of half the size by at most 4% (or 5% for one very weak scatterer). On 28 impurities' places, about twice as many fresh starts of the same kinds found nothing lower by more than about 0.01 eV, but other kinds of start often did. The functionals' spread is no bound on the error. Where H, B, C, N, O, F, P, S, Cl or Ar stands for a host atom, it was also searched from farther off that site. That found a lower form or pair at about one site in five, as their records say. Other guests had that search only in a few roomy hosts. About 600 of the searched sites also had a wider search in VASP, which led to a still lower form or pair at about 4% of them, so some of the rest probably have one too.", "lab check": "This method passed its lab check on elemental metals. The main method differed from the measured residual resistivities of 67 solutes and vacancies, in 12 elemental metals, by 30% on average, where our limit for passing is 35%. The 6 vacancies were off by a factor of 1.6 on average (5 too high), and the 12 solutes in cobalt by a factor of 1.6 on average (11 too low). The worst was a magnetic solute, too low by a factor of 4.9 in r²SCAN, but within a quarter in three other functionals. The main method differed from 6 less certain values, among them Ru's only two, by a factor of 2.3 on average. We found no measurement for Rh, Ir or a compound.", "host": {"formula": "MoSi2", "structure": "C11b", "space group": "I4/mmm (139)", "a, b and c in r²SCAN, Å": [3.202, 3.202, 7.819]}, "defects": [{"defect": "Sb on the Mo site", "the added resistivity in the dilute limit, in µΩ·cm per at.%, as a mean over directions": {"r²SCAN": 438.0, "PBEsol": 397.0, "RPBE": 503.0, "LAK": 569.0}, "the methods' range, as % of their mean": 36, "that resistivity along each axis, in r²SCAN": {"a": 553.0, "c": 209.0}, "that resistivity from the small cell, in r²SCAN": {"relaxed": 485.0, "with the host's atoms left on their sites": 462.0}, "the relaxed defect, in r²SCAN": {"nearest atoms' distances from it, Å (and those of their sites in the perfect crystal)": ["2 Si at 2.76 (2.62)", "8 Si at 2.80 (2.60)", "4 Mo at 3.20 (3.20)"], "largest move of a host atom, Å": 0.2, "swelling of the crystal at a fixed number of sites, Å³, from the stress": 14.3, "Bader charge, e": 0.09, "host atoms' median Bader charges, e": {"Mo": 0.15, "Si": -0.08}}, "search": {"starts": 1}, "doubts": ["Some of these results are doubtful; see the notes after them."], "notes_on_the_results": {"doubts": ["Defects add very much in this crystal, as they do in semimetals. The value is only the slope at vanishing concentration, with the pure, cold crystal's Fermi level. A whole at.% would shift and blur the bands, and may add far less, as it may at room temperature.", "Its r²SCAN energy of formation is about 0.5 eV lower than in the small cell, and so may not have converged.", "In r²SCAN, PBEsol, RPBE and LAK the program warns that the defect's disturbance fills the supercell."]}}, {"defect": "Sb on the Si site", "the added resistivity in the dilute limit, in µΩ·cm per at.%, as a mean over directions": {"r²SCAN": 18.9, "PBEsol": 13.9, "RPBE": 15.6, "LAK": 26.6}, "the methods' range, as % of their mean": 68, "that resistivity along each axis, in r²SCAN": {"a": 20.6, "c": 15.5}, "that resistivity from the small cell, in r²SCAN": {"relaxed": 28.4, "with the host's atoms left on their sites": 27.0}, "the relaxed defect, in r²SCAN": {"nearest atoms' distances from it, Å (and those of their sites in the perfect crystal)": ["1 Mo at 2.65 (2.58)", "4 Mo at 2.67 (2.62)", "1 Si at 2.70 (2.61)", "4 Si at 2.72 (2.61)", "4 Si at 3.23 (3.20)"], "largest move of a host atom, Å": 0.11, "swelling of the crystal at a fixed number of sites, Å³, from the stress": 9.8, "Bader charge, e": -0.04, "host atoms' median Bader charges, e": {"Mo": 0.15, "Si": -0.08}}, "search": {"starts": 1}, "doubts": ["Some of these results are doubtful; see the notes after them."], "notes_on_the_results": {"doubts": ["Defects add very much in this crystal, as they do in semimetals. The value is only the slope at vanishing concentration, with the pure, cold crystal's Fermi level. A whole at.% would shift and blur the bands, and may add far less, as it may at room temperature.", "The small cell's value is 50% higher, so the large one's may not have converged.", "In r²SCAN, PBEsol, RPBE and LAK the program warns that the defect's disturbance fills the supercell."]}}], "where it sits": {"about": "Each place's energy over the lowest one's, in eV, with any host atom that it replaces returned to the crystal. Vibrations are left out, and this doesn't say how much dissolves. The energies depend on the host's chemical potentials, and are given at the two outer bounds, where one of its own point defects costs nothing. A compound that forms a second phase first can stop an eV or more short of either. A functional is left out if those defects lack it, or if in it they would form by themselves. A place that is lowest at both bounds is lowest at any composition, and otherwise these don't settle it.", "at the bound that is rich in Mo": {"on the Mo site": {"r²SCAN": 8.92, "PBEsol": 8.46, "RPBE": 7.95}, "on the Si site": {"r²SCAN": 0.0, "PBEsol": 0.0, "RPBE": 0.0}}, "at the bound that is rich in Si": {"on the Mo site": {"r²SCAN": 0.06, "PBEsol": 0.0, "RPBE": 0.0}, "on the Si site": {"r²SCAN": 0.0, "PBEsol": 0.16, "RPBE": 0.08}}, "halfway between those": {"on the Mo site": {"r²SCAN": 4.49, "PBEsol": 4.15, "RPBE": 3.94}, "on the Si site": {"r²SCAN": 0.0, "PBEsol": 0.0, "RPBE": 0.0}}}, "series": ["The resistivity of Sb in place of an atom in conductors for wiring (those whose own defects typically add over 60 µΩ·cm per at.%)", "The resistivity of foreign atoms on the Mo site of MoSi2", "The resistivity of foreign atoms on the Si site of MoSi2"], "structures, in r²SCAN": {"crystal": {"primitive vectors, Å": [[0.0, -3.2017, 0.0], [-3.2017, 0.0, 0.0], [1.6009, -1.6009, -3.9094]], "atoms, Å": ["Mo 0 0 0", "Si -1.6009 -1.6009 -1.288", "Si 0 -3.2017 -2.6215"], "supercell, in primitive vectors": [[0, 5, 0], [-5, 0, 0], [-4, 4, 3]]}, "Sb on the Mo site": {"place in the crystal, Å": [0.0, 0.0, 0.0], "nearest atoms, from there": ["Sb 0 0 0", "Si 0 0 2.763", "Si 0 0 -2.763", "Si 1.742 1.742 1.328", "Si -1.742 1.742 1.328", "Si 1.742 -1.742 1.328", "Si -1.742 -1.742 1.328", "Si -1.742 1.742 -1.328", "Si 1.742 1.742 -1.328", "Si -1.742 -1.742 -1.328", "Si 1.742 -1.742 -1.328", "Mo 0 -3.196 0", "Mo 0 3.196 0", "Mo -3.196 0 0", "Mo 3.196 0 0", "Si 0 3.218 2.617", "Si -3.218 0 2.617", "Si 3.218 0 2.617", "Si 0 -3.218 2.617", "Si 0 3.218 -2.617", "Si -3.218 0 -2.617", "Si 3.218 0 -2.617", "Si 0 -3.218 -2.617"]}, "Sb on the Si site": {"place in the crystal, Å": [-1.601, -1.601, -1.288], "nearest atoms, from there": ["Sb 0 0 -0.037", "Mo 1.63 -1.63 1.315", "Mo -1.63 -1.63 1.315", "Mo 1.63 1.63 1.315", "Mo -1.63 1.63 1.315", "Si 0 0 2.66", "Mo 0 0 -2.684", "Si 1.672 1.672 -1.378", "Si -1.672 1.672 -1.378", "Si 1.672 -1.672 -1.378", "Si -1.672 -1.672 -1.378", "Si 0 -3.226 0.005", "Si 0 3.226 0.005", "Si -3.226 0 0.005", "Si 3.226 0 0.005", "Si 0 3.213 2.585", "Si 3.213 0 2.585", "Si -3.213 0 2.585", "Si 0 -3.213 2.585", "Mo 0 3.205 -2.622", "Mo -3.205 0 -2.622", "Mo 3.205 0 -2.622", "Mo 0 -3.205 -2.622"]}}, "run_times": ["r²SCAN relaxation of the perfect crystal in our DFT code (3 atoms): 12 s on 8 vCPUs (AMD EPYC).", "r²SCAN relaxations from several starts, without symmetry, in our DFT code, 2 runs (81 atoms): 293 to 592 s each on 16 vCPUs (AMD EPYC, Intel Xeon).", "r²SCAN search for lower electronic states in our DFT code, 2 runs (81 atoms): 287 to 515 s each on 16 vCPUs (AMD EPYC, Intel Xeon 6975P-C).", "PBEsol stresses of the perfect crystal, for its volume, in our DFT code (3 atoms): 15 s on 8 vCPUs (AMD EPYC).", "PBEsol search for lower electronic states in our DFT code, 2 runs (81 atoms): 247 to 365 s each on 16 vCPUs (AMD EPYC 9755, Intel Xeon 6975P-C).", "RPBE stresses of the perfect crystal, for its volume, in our DFT code (3 atoms): 17 s on 8 vCPUs (AMD EPYC).", "RPBE search for lower electronic states in our DFT code, 2 runs (81 atoms): 223 to 405 s each on 16 vCPUs (AMD EPYC 9755, Intel Xeon 6975P-C).", "r²SCAN relaxation in our DFT code, 2 runs (225 atoms): 157 to 327 s each on 16 vCPUs (Intel Xeon).", "r²SCAN residual resistivity in our DFT code, 6 runs (81 to 225 atoms): 135 to 1,302 s each on 16 vCPUs (AMD EPYC 9755, Intel Xeon, Intel Xeon 6975P-C, Intel Xeon Platinum 8488C).", "PBEsol residual resistivity in our DFT code, 2 runs (225 atoms): 390 to 1,281 s each on 16 vCPUs (Intel Xeon, Intel Xeon 6975P-C).", "RPBE residual resistivity in our DFT code, 2 runs (225 atoms): 576 to 833 s each on 16 vCPUs (AMD EPYC 9755, Intel Xeon).", "LAK stresses of the perfect crystal, for its volume, in our DFT code (3 atoms): 19 s on 8 vCPUs (AMD EPYC).", "LAK residual resistivity in our DFT code, 2 runs (225 atoms): 514 to 535 s each on 16 vCPUs (AMD EPYC, Intel Xeon).", "r²SCAN single point on the perfect supercell in our DFT code, 2 runs (81 to 225 atoms): 13 to 53 s each on 16 vCPUs (AMD EPYC).", "PBEsol single point on the perfect supercell in our DFT code (225 atoms): 41 s on 16 vCPUs (AMD EPYC).", "RPBE single point on the perfect supercell in our DFT code (225 atoms): 43 s on 16 vCPUs (AMD EPYC).", "r²SCAN stresses of the perfect crystal, for its volume, in our DFT code (3 atoms): 15 s on 8 vCPUs (AMD EPYC)."]}